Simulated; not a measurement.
{"formula": "Ba3Au", "space_group": "Cmcm", "property": "plasma frequency and Fermi velocity", "method": {"name": "r²SCAN+rVV10", "program": "The DFT code and BoltzTraP2 26.3.1", "known_error": "In our tests on 28 metals, its plasma frequencies missed the measured ones by 13% in the median and were mostly too high, most of all in the magnets Fe and FeSn, at 1.7 and 2.6 times the measured."}, "notes": ["BoltzTraP2 interpolated the bands from 714 irreducible k-points. The sums over the Fermi surface are at 300 K, without spin–orbit coupling. The plasma frequency is Drude's, unscreened. All electrons are taken to have one mean free path λ, which isn't calculated. Correlations that make electrons heavier are left out.", "These are the figures of the magnetic order that is given, and can change much with that order.", "The remaining notes are on the crystal's structure and ground state.", "r²SCAN+rVV10 can give a metal moments that are too large, or that the real one lacks, and can choose the wrong order."], "caution": "The crystal's structure or ground state is in some doubt; see the notes after the results.", "structure": {"cell": {"a": 4.458, "b": 14.679, "c": 11.338}, "sites": [["Ba", "4c", 0, 0.0879, 0.25], ["Ba", "8f", 0, 0.3576, 0.0755], ["Au", "4c", 0, 0.7512, 0.25]], "relaxed_in": "r²SCAN+rVV10", "starting_structure": "a calculated one from the Alexandria database"}, "values": {"plasma_frequency_eV": 1.98, "rms_fermi_velocity_1e5_m_per_s": 2.77, "resistivity_times_mean_free_path_1e-16_ohm_m2": 37.9, "lowest_plasma_frequency_eV": 1.78, "highest_plasma_frequency_eV": 2.29, "resistivity_times_mean_free_path_along_best_axis_1e-16_ohm_m2": 29.7, "resistivity_times_mean_free_path_along_worst_axis_1e-16_ohm_m2": 44.3, "spin_polarisation_of_current_percent": 21}, "ground_state": {"method": "r²SCAN+rVV10", "program": "dft", "energy_above_hull_meV_per_atom": 8, "magnetic_order": "ferromagnetic", "kind_of_order_is_decided_in_this_method": false}, "notes_on_the_results": {"notes": ["The plasma frequency is 2.29 eV along c, 1.80 along b and 1.78 along a, with a root mean square of 1.98.", "The resistivity times λ is 29.7 × 10⁻¹⁶ Ω m² along c, 43.4 along b and 44.3 along a, with a harmonic mean of 37.9.", "The mean plasma frequency is 1.54 eV for the majority spin and 1.24 eV for the minority spin, which add in squares. In these sums the two spins have 0.63 and 0.28 states per eV and atom, with root-mean-square velocities of 2.59 and 3.14 × 10⁵ m/s. With one relaxation time, the current's spin polarisation is 21%, in favour of the majority spin.", "The remaining notes are on the crystal's structure and ground state.", "Another structure of this formula, one from our own calculations in space group P6_322, lies 8 meV per atom below the crystal.", "The magnetic order is undecided, since a rougher run with opposed spins, which are slight within the atomic spheres, ended near or below parallel spins and wasn't followed up."]}, "run_times": {"this_property": ["r²SCAN+rVV10 single point with band energies, 7 runs (8 atoms, 288 k-points, spin-polarised): from 40 s (bands at 50 k-points) to 75 s (bands at 320 k-points) on 16 vCPUs (AMD EPYC), summing to 6.8 min.", "BoltzTraP2, band interpolation and Boltzmann transport, 4 runs (8 atoms): from 3 s (16 bands, 50 irreducible k-points) to 6 s (16 bands, 714 irreducible k-points) on 4 vCPUs, summing to 18 s.", "Together these used 1.8 vCPU-hours."]}}